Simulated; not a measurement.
{"material": "A free film of tetragonal (P4₂/nmc) ZrO2 with (100) faces, 8 layers of cations thick, at its crystal's own lattice, with 1 × (O replaced by 2 Cl) on each face of the cell", "series": ["A free film of tetragonal (P4₂/nmc) ZrO2 with (100) faces, 8 layers of cations thick, at its crystal's own lattice, with both faces ended alike. What changes is the ending.", "A free film of a compound in the phase tetragonal (P4₂/nmc) with (100) faces, 8 layers of cations thick, at its crystal's own lattice, with 1 × (O replaced by 2 Cl) on each face of the cell. What changes is the compound.", "A free film of ZrO2 with faces that come from the fluorite cube's {110}, 8 layers of cations thick, at its crystal's own lattice, with 1 × (O replaced by 2 Cl) on each face of the cell. What changes is the phase and its face."], "method": "Plane-wave PAW DFT in VASP 6.6.1, with static nuclei and a 600 eV cutoff, on a neutral periodic film of Zr16O30Cl4 with 14 Å of vacuum and a dipole correction. It was cut from the crystal's r²SCAN+rVV10 structure (indexed on a cell of 3.595, 3.595 and 5.204 Å at 90.0°, 90.0° and 90.0°), with a face of 5.204 × 7.189 Å at 90.0°. Energies are on a 2×1 k-mesh that is shifted off Γ. Levels are on a 2×2 one with Γ, which can miss a band's edge, and so are HSE06's energies, as differences from r²SCAN+rVV10's. One-shot HSE06 is HSE06's energy and levels on r²SCAN+rVV10's orbitals, without self-consistency. There is no vibrational energy, substrate or electrode. The learned potential PET-MAD, with an electrostatic term of ours, relaxed 572 arrangements of a face on 2 cuts of the crystal, with the inside held, and then 46 whole films. It also relaxed 3 starts made from the forms that like films take at another thickness or strain, in a smaller cell or in a like compound. With steps from PET-MAD, r²SCAN+rVV10 relaxed 2 structures, and this is the lowest that keeps the phase. The others ended +0.21 eV from it. No larger cell was searched, and no other phase unless this film or a like one fell into it. Every atom was free, with no symmetry. The other functionals' values are single points on that structure and on its crystal's. By our own marks, a film keeps its phase if at most a twentieth of its middle layers' bonds break, as few are new, and as vectors they lie within 0.3 Å of the crystal's on average, and keep 40% of the differences between their lengths. A bond that moves by over 1.2 Å counts as broken.", "known_errors": ["We have no measured energy for this sort of ending.", "The crystals' ionisation energies in HSE06, one-shot or self-consistent, against 9 from photoemission on oxides and GaN: 7% off on average (our mark is 10%), and 3 are too large in size; the changes between them are 71% off (mark 50%), and 24 of 27 go the right way. This missed our marks.", "A search with twice the effort, from another seed, found a lower form, by over 0.02 J/m², in 3 of 34 films with an ending or moved ions that keep their phase. The largest gain was 0.09 J/m², or 8% of their mean surface energy.", "The records give the forms so found, but a film with no such start may have missed as much.", "In PBEsol, Quantum ESPRESSO's energies for each area differ from VASP's by 1.1% on average, in 82 of our bare films.", "On average over the 319 of our bare ZrO2 films that had both, one-shot HSE06 differs from self-consistent HSE06 by 0.2% in the energy for each area, +0.05 eV (+0.6%) in the ionisation energy and +0.12 eV (+2.4%) in the gap."], "doubts": ["Some of these results are doubtful; see the notes after them."], "thickness_at_the_crystal's_density_nm": 1.44, "r²SCAN+rVV10_phase": "Of the 96 bonds that its middle has as cut, it has broken 2, and it has made 0 new. As vectors they lie 0.20 Å from the crystal's, and have 86% of the differences between their lengths. The coordination there is 6.7. So it keeps its phase.", "energies": {"about": "The film's energy over that of its crystal and the gases, for the area of its two faces, so it's their mean. The cell takes up 4 HCl and gives off 2 H2O, as free molecules at 0 K.", "surface_energy_J_per_m2": {"r²SCAN+rVV10": 0.67, "r²SCAN": 0.522, "PBEsol": 0.472, "LDA": 0.59, "one-shot HSE06": 0.433, "spread_as_percent_of_the_main_value": 35}, "the_compound's_usual_phase": "monoclinic (P2₁/c)", "the_film's_energy_over_that_phase's_crystal_and_the_gases_meV_per_cation": {"r²SCAN+rVV10": 256.5, "r²SCAN": 232.1, "PBEsol": 216.3, "LDA": 226.8, "one-shot HSE06": 223.1}, "its_own_crystal's_part_of_that_meV_per_cation": {"r²SCAN+rVV10": 60.9, "r²SCAN": 79.8, "PBEsol": 78.7, "LDA": 54.7, "one-shot HSE06": 96.6}, "coverage": "2.67 × (O replaced by 2 Cl) per nm²", "energy_of_the_change_from_the_bare_film_eV": {"for": "each (O replaced by 2 Cl)", "r²SCAN+rVV10": -2.13, "r²SCAN": -1.845, "PBEsol": -1.686, "LDA": -2.035, "one-shot HSE06": -1.708, "methods_agree_on_the_sign": "yes"}}, "r²SCAN+rVV10_stress": {"about": "The film's stress beyond its crystal's, as the mean of its two faces. It's positive where a face would shrink, and x is along the cell's first axis.", "surface_stress_N_per_m": {"xx": -0.59, "yy": 1.72, "xy": -0.07}}, "levels_eV": {"the_top's_vacuum_over_the_bottom's": {"r²SCAN+rVV10": 0.02, "r²SCAN": 0.02, "PBEsol": 0.02, "LDA": 0.02}, "about_the_edges": "Against the vacuum beside each face. The film's own edges are its last filled and first empty levels, wherever in the film they lie. The crystal's edges are those of the bulk, placed by the mean potential at the middle layers' cations, so they leave out surface states and confinement.", "the_film's_own_edges": {"r²SCAN+rVV10": {"top": {"ionisation_energy": 8.25, "electron_affinity": 4.36}, "bottom": {"ionisation_energy": 8.24, "electron_affinity": 4.34}, "gap": 3.89}, "one-shot HSE06": {"top": {"ionisation_energy": 8.91, "electron_affinity": 3.87}, "bottom": {"ionisation_energy": 8.89, "electron_affinity": 3.86}, "gap": 5.04}}, "the_crystal's_edges": {"r²SCAN+rVV10": {"top": {"ionisation_energy": 9.0, "electron_affinity": 4.42}, "bottom": {"ionisation_energy": 8.98, "electron_affinity": 4.4}, "gap": 4.58}, "one-shot HSE06": {"top": {"ionisation_energy": 9.72, "electron_affinity": 3.94}, "bottom": {"ionisation_energy": 9.71, "electron_affinity": 3.92}, "gap": 5.79}}}, "r²SCAN+rVV10_structure": {"about": "Coordinations are Hoppe's effective ones, with their weighted bond lengths. An anion's charge is Bader's, with its hydrogens'. A face's anions are those down to 1.2 Å under its outer layer of cations.", "space_group_within_0.05_A": "P1", "its_cut_leaves_two_like_faces": true, "the_crystal": {"coordination": 6.7, "bond_A": 2.156, "bader_charge_e": 2.69, "anions": ["8 O on 4 cations at 2.23 Å, -1.34 e"]}, "layers_of_cations_from_the_top": {"coordination": [5.8, 6.8, 6.8, 6.8, 6.7, 6.7, 6.8, 5.8], "bond_A": [2.169, 2.171, 2.169, 2.162, 2.16, 2.164, 2.17, 2.168], "bader_charge_e": [2.6, 2.67, 2.68, 2.69, 2.69, 2.68, 2.67, 2.6]}, "spacings_between_them_A": [1.563, 1.937, 1.746, 1.837, 1.755, 1.935, 1.563], "their_changes_from_the_crystal's_percent": [-13.0, 7.8, -2.8, 2.2, -2.4, 7.7, -13.1], "each_face's_anions_and_any_foreign_ones_inside": {"top": ["1 Cl on 1 cation at 2.38 Å, -0.63 e", "1 Cl on 2 cations at 2.75 Å, -0.71 e", "3 O on 3 cations at 2.09 Å, -1.29 e"], "bottom": ["1 Cl on 1 cation at 2.38 Å, -0.63 e", "1 Cl on 2 cations at 2.75 Å, -0.71 e", "3 O on 3 cations at 2.09 Å, -1.29 e"]}, "cell_A": [[5.204, 0.0, 0.0], [0.0, 7.189, 0.0], [0.0, 0.0, 31.3]], "fractional_positions": {"Cl": "0.1161 0.7585 0.7761; 0.7040 0.0632 0.7272; 0.8021 0.8096 0.2726; 0.3805 0.5098 0.2239", "O": "0.3018 0.4863 0.7038; 0.8224 0.4948 0.6999; 0.2135 0.9938 0.6900; 0.8046 0.7765 0.6488; 0.8178 0.2316 0.6432; 0.3120 0.7235 0.6416; 0.3238 0.2656 0.6402; 0.2149 0.9970 0.5905; 0.7019 0.5075 0.5894; 0.7133 0.9925 0.5841; 0.1862 0.4972 0.5779; 0.2989 0.7572 0.5300; 0.7996 0.2565 0.5287; 0.7964 0.7400 0.5286; 0.2993 0.2385 0.5278; 0.2050 0.5045 0.4732; 0.7065 0.0057 0.4715; 0.7015 0.4918 0.4708; 0.2004 0.9889 0.4692; 0.3205 0.2511 0.4219; 0.7946 0.7453 0.4157; 0.8052 0.2548 0.4104; 0.2923 0.7423 0.4094; 0.1844 0.0149 0.3602; 0.1915 0.4726 0.3572; 0.6883 0.9816 0.3564; 0.7008 0.5250 0.3514; 0.2934 0.7439 0.3099; 0.6835 0.2450 0.2996; 0.2040 0.2331 0.2959", "Zr": "0.0741 0.7232 0.7008; 0.0682 0.2587 0.6931; 0.5643 0.4984 0.6520; 0.5016 0.9924 0.6420; 0.0030 0.7465 0.5867; 0.0093 0.2479 0.5835; 0.4996 0.4987 0.5304; 0.5069 0.9977 0.5282; 0.9971 0.7435 0.4724; 0.0042 0.2510 0.4689; 0.4915 0.9981 0.4159; 0.5086 0.4974 0.4132; 0.0042 0.7415 0.3580; 0.9415 0.2474 0.3475; 0.4386 0.0073 0.3066; 0.4304 0.4722 0.2991"}}, "notes_on_the_results": {"doubts": ["The bare film leaves this phase, so the energy of the change from it includes that, and is only rough. "]}, "run_times": ["a crystal's r²SCAN+rVV10 relaxation in VASP, with steps from PET-MAD, 10 runs (12 to 24 atoms): 274 to 1,537 s each on 16 vCPUs (AMD EPYC, Intel Xeon).", "a search of the faces with the learned potential PET-MAD, 6 runs (48 to 50 atoms): 190 to 466 s each on 16 vCPUs (AMD EPYC, Intel Xeon).", "a film's r²SCAN+rVV10 relaxation in VASP, with steps from PET-MAD, 11 runs (48 to 50 atoms): 285 to 2,186 s each on 16 vCPUs (AMD EPYC, Intel Xeon).", "relaxations with the learned potential PET-MAD, 5 runs (48 to 50 atoms): 42 to 116 s each on 8 vCPUs (AMD EPYC, Intel Xeon).", "a film's single points in VASP, in r²SCAN+rVV10, r²SCAN, PBEsol and the LDA, with Bader's charges by critic2, 2 runs (48 to 50 atoms): 654 to 748 s each on 16 vCPUs (AMD EPYC).", "a film's one-shot HSE06 single point in VASP, after one in r²SCAN+rVV10, 2 runs (48 to 50 atoms): 587 to 811 s each on 16 vCPUs (AMD EPYC, Intel Xeon).", "a crystal's single points in VASP, in r²SCAN+rVV10, r²SCAN, PBEsol and the LDA, with Bader's charges by critic2 (12 atoms): 193 s on 8 vCPUs (AMD EPYC).", "a crystal's one-shot HSE06 single point in VASP, after one in r²SCAN+rVV10, 3 runs (12 atoms): 183 to 250 s each on 8 vCPUs (AMD EPYC).", "a crystal's single points in VASP, in r²SCAN+rVV10, r²SCAN, PBEsol and the LDA, with Bader's charges by critic2, 2 runs (12 atoms): 155 to 179 s each on 16 vCPUs (AMD EPYC).", "a film's HSE06 single point in VASP, after one in r²SCAN+rVV10 (48 atoms): 3,158 s on 32 vCPUs (AMD EPYC).", "a crystal's HSE06 single point in VASP, after one in r²SCAN+rVV10 (12 atoms): 925 s on 32 vCPUs (AMD EPYC).", "a crystal's r²SCAN+rVV10 relaxation in VASP, with steps from PET-MAD, 2 runs (12 atoms): 330 to 446 s each on 8 vCPUs (Intel Xeon).", "a molecule's r²SCAN+rVV10 relaxation in VASP, and its single points in the other functionals, 2 runs (2 to 3 atoms): 239 to 457 s each on 16 vCPUs (AMD EPYC)."]}